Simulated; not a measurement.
{"formula": "BaGa4O7", "space_group": "Pmn2_1", "property": "point defect", "of": {"defect": "interstitial Ga"}, "method": {"name": "HSE06 supercell at one k-point, with the atoms held where r²SCAN left them after a search in PBEsol, and corrected for its size", "program": "VASP 6.6.1, with our DFT code for the band gap and the permittivities, and pydefect 0.10.1 for the correction"}, "notes": ["Charges from +3 to +1 were calculated, in a supercell of 96 atoms whose images lie 10.5 Å apart. There, at one mean-value k-point, away from Γ, VASP relaxed eight defect structures with PBEsol, and then, with r²SCAN, the best at each charge that the defect held. A relaxation stops, often at its first step in the second functional, once it is predicted to gain under 4 meV more in the first or 8 meV in the second, and that gain is counted. One that runs out of steps may have up to 50 meV left. The size correction (after Kumagai and Oba) uses a static permittivity of 10.8 to 15.2 by axis.", "Each charge's spin was chosen at a k-point that splits degenerate levels, and in PBEsol unless another came close there, so a higher one may be the true one. Only its likeliest places were calculated, so a lower one may have been missed. Only the nearest neighbours are listed, so longer bonds may be left out.", "The remaining notes are on the crystal's structure and ground state.", "The gap in r²SCAN is typically 20 to 30% too narrow, by our tests."], "caution": "Some of these results are doubtful; see the notes after them.", "structure": {"cell": {"a": 13.109, "b": 5.237, "c": 4.985}, "sites": [["Ba", "2a", 0, 0.1772, 0], ["Ga", "4b", 0.1172, 0.6782, 0.4955], ["Ga", "4b", 0.249, 0.1871, 0.4841], ["O", "2a", 0, 0.8244, 0.3799], ["O", "4b", 0.1265, 0.7232, 0.8597], ["O", "4b", 0.1282, 0.3399, 0.4109], ["O", "4b", 0.2319, 0.8505, 0.3551]], "relaxed_in": "r²SCAN", "starting_structure": "a calculated one from the Alexandria database"}, "values": {"host_band_gap_eV": 4.58, "stable_charges": [3, 2, 1, 0], "further_charges_may_be_stable": true, "transition_levels": [{"charges": "+3/+2", "above_valence_band_eV": 2.32, "below_conduction_band_eV": 2.26}, {"charges": "+2/+1", "above_valence_band_eV": 2.86, "below_conduction_band_eV": 1.72}, {"charges": "+1/0", "above_valence_band_eV": 4.55, "below_conduction_band_eV": 0.03, "kind": "shallow donor"}]}, "ground_state": {"method": "r²SCAN", "program": "our DFT code", "energy_above_hull_meV_per_atom": 37, "magnetic_order": "none"}, "notes_on_the_results": {"notes": ["VASP then ran HSE06 on three of the defect's structures and on the perfect cell, with the atoms held. Those are the states that were stable in r²SCAN or might become so, and the hybrid hasn't tested any other charge. The valence-band top is the perfect cell's highest level, moved by r²SCAN's step from its k-point to the true top, and the gap of 4.6 eV is HSE06's by our DFT code.", "As the Fermi level rises through the gap, the defect's charge goes from +3 to +2, then +1, then 0. (+3/+2) lies 2.32 eV above the valence-band top and 2.26 eV below the conduction-band bottom. (+2/+1) lies 2.86 eV above the valence-band top and 1.72 eV below the conduction-band bottom. (+1/0) is shallow: no supercell had that charge, and a hydrogen-like model with a calculated band mass of 0.36 free-electron masses binds it by roughly 0.031 eV. No negative state was found to be stable in the gap.", "Counting from the valence-band top, the study from r²SCAN's energies, in the same gap, has (+3/+2) at 2.28 eV; (+2/+1) at 2.84 eV; (+1/0) shallow, about 0.031 eV from the conduction-band bottom by a hydrogen-like model.", "At a charge of +3, it has 4 O at 1.81 to 2.03 Å, and one Ba atom has moved 1.0 Å away from it. At a charge of +2, with one unpaired electron and 50% of the atoms' spin on one Ga, it has 3 O at 1.91 to 1.98 Å, and one Ba atom has moved 1.1 Å away from it. At a charge of +1, it has 3 O at 1.99 to 2.08 Å, and one Ba atom has moved 1.2 Å away from it.", "At a charge of +3 at least one starting structure didn't settle, or rearranged the whole cell, and is left out. No run was made at a charge of 0, so a deeper state there isn't ruled out. No run was made at a negative charge, since the search stops where PBEsol shows no level of the defect's own for more electrons, so such a state isn't ruled out. No search was made for a distortion that traps its electron on the host's atoms, and one so light is taken to stay free.", "A shallow level's depth isn't the hybrid's own, since the model takes its mass and permittivity from the study in r²SCAN. HSE06 often makes so wide a gap too narrow, by a few tenths of an eV or, in the widest, by over 2 eV, so levels may lie further from one edge or both than is given, and one just inside the true gap may be missed.", "The remaining notes are on the crystal's structure and ground state.", "The crystal lies 37 meV per atom above another structure of this formula, one built by analogy with a form of BaFe₄O₇, in space group P6_3/m."], "on_the_method": {"known_error": "This sort of defect wasn't checked systematically, but donors' levels deeper than 0.1 eV were 0.3 eV from measured ones on average, and anion vacancies' 0.5 eV."}}, "run_times": {"this_property": ["Our DFT code, r²SCAN single point (24 atoms, 32 k-points): 17 s on 4 vCPUs (AMD EPYC).", "Our DFT code, HSE06 single point (24 atoms, 18 k-points): 84 s on 16 vCPUs (AMD EPYC).", "Our DFT code, r²SCAN single point with band energies (24 atoms, 64 k-points, bands at 4 k-points): 24 s on 4 vCPUs (AMD EPYC).", "Our DFT code, r²SCAN DFPT Γ-point phonons, permittivity and Born charges with their ground state (24 atoms, 32 k-points, further k-points of its own for the field's response): 2.0 min on 16 vCPUs (AMD EPYC).", "pydefect, finite-size charge corrections, 14 runs: 2 to 3 s each on 4 vCPUs (AMD EPYC), summing to 35 s.", "Its runs, timed or not, include those on the perfect crystal, and the semilocal search for the defect's structures."]}}